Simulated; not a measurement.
{"formula": "ZnCoF5", "space_group": "P2_1/c", "property": "refractive index and optical absorption", "method": {"name": "r²SCAN+U by independent particles, moved to HSE06's gap, without excitons, local fields, phonons or spin–orbit coupling", "program": "dft", "known_error": "We have no test on magnets, and in our tests on 54 other crystals with direct gaps over 1.2 eV, it missed the refractive index measured below the gap by 3% on average."}, "notes": ["In a magnet one shift for all transitions is crude, and those within an ion's own shell, which colour many such crystals, are missing.", "The onsets share the error of HSE06's gap. In our tests on 44 magnetic insulators of 3d metals, HSE06 missed the measured gap, mostly an edge of absorption, by 0.7 eV on average, and was usually too wide.", "Coordinates of k are in the reciprocal axes of the conventional cell.", "The remaining notes are on the crystal's structure and ground state.", "In our tests on five chlorides and bromides, the gap in r²SCAN with a U was up to 1.5 eV too narrow. We have tested no fluoride, whose gap may be several eV too narrow.", "r²SCAN+U can choose the wrong magnetic order, or give one to a crystal that really has none."], "structure": {"cell": {"a": 5.034, "b": 9.684, "c": 7.316, "beta": 111.18}, "sites": [["Zn", "4e", -0.0208, -0.0094, 0.2222], ["Co", "4e", 0.4211, 0.2484, 0.0871], ["F", "4e", 0.0976, 0.1183, 0.0427], ["F", "4e", 0.2338, 0.6522, 0.861], ["F", "4e", 0.1832, 0.109, 0.4637], ["F", "4e", 0.3612, 0.5944, 0.2999], ["F", "4e", 0.3886, 0.1814, 0.8276]], "relaxed_in": "r²SCAN+U (U = 2.3 eV on Co)", "starting_structure": "a calculated one from the Alexandria database"}, "values": {"refractive_index_at_long_wavelengths": 1.61, "electronic_permittivity": 2.59, "refractive_index_at_589_nm": 1.64, "refractive_index_at_589_nm_by_polarisation": {"at 25° from c": 1.58, "at 46° from a": 1.66, "along b": 1.69}, "birefringence_at_long_wavelengths": 0.095, "birefringence_at_589_nm": 0.11, "abbe_number": 26, "onset_of_direct_absorption_at_1_per_μm_eV": 4.18, "onset_above_band_gap_eV": 0.03, "onset_of_direct_absorption_at_10_per_μm_eV": 4.76, "direct_absorption_at_589_nm_per_μm": 0, "efficiency_of_an_ideal_solar_cell_0.5_μm_thick_by_direct_absorption_percent": 0.0}, "ground_state": {"method": "r²SCAN+U", "program": "dft", "energy_above_hull_meV_per_atom": 40, "magnetic_order": "antiferromagnetic"}, "notes_on_the_results": {"notes": ["Every transition is moved up by 1.70 eV, which makes the least direct gap 4.17 eV, as in HSE06. That is also its band gap, to within 0.02 eV.", "The transition across r²SCAN+U's least direct gap, at the zone-boundary point k = (0.5, 0, −0.5), is weak: its Kane energy 2|p|²/m is 0.02 eV, as a mean over polarisations. That is summed over the 2 transitions within about 0.03 eV of the lowest. No transition at that point up to 3.0 eV higher has a mean Kane energy of 1 eV.", "The polarisations' onsets lie close together: their spread, from where one reaches 1 per μm to where all do, is 0.03 eV.", "Up to 11 eV, the mean ε₂, smoothed by 0.1 eV, has peaks of 2.3 at 5.2 eV, 2.2 at 5.5 eV, 1.5 at 7.2 eV and 1.2 at 9.2 eV.", "The remaining notes are on the crystal's structure and ground state.", "Another structure of this formula, one from the Materials Project in space group P-1, lies 7 meV per atom below the crystal."]}, "run_times": {"this_property": ["HSE06 single point with band energies (28 atoms, 24 k-points, bands at 8 k-points, spin-polarised): 3.0 min on 16 vCPUs (Intel Xeon).", "r²SCAN+U single point with independent-particle optics (28 atoms, 120 k-points, 60-point k-mesh for the optics, 224 bands, k·p interpolation between the k-points, spin-polarised): 2.3 min on 16 vCPUs (Intel Xeon).", "r²SCAN+U single point with independent-particle optics (28 atoms, 120 k-points, 1 k-point for the optics, 59 empty bands, spin-polarised): 5.8 min on 16 vCPUs (Intel Xeon).", "Together these used 3.0 vCPU-hours."]}}